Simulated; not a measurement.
{"formula": "MgUB2O7", "space_group": "Pbcm", "property": "lattice thermal conductivity", "of": {"temperature_K": 300}, "method": {"name": "the phonons' Boltzmann equation with three-phonon, four-phonon and isotope scattering, and wave-like tunnelling between branches, on forces from r²SCAN", "program": "The DFT code, and phono3py 4.13, with our own scripts for the force constants, the four-phonon rates and the isotopes' scattering", "known_error": "In our test of r²SCAN near 300 K on 44 crystals that are bonded in three dimensions, it lay typically 13% above single crystals' measured values and 50% above polycrystals', and one in ten was off by a factor of 2. Our first tests had four-phonon rates from the quartic constants alone. With this record's method, on r²SCAN's or r²SCAN+rVV10's forces from the DFT code, 68 crystals' conductivities near 300 K lay a median of 12% above their measured values, and missed them by a factor of 1.3 on average. Most of those have no molecular ion."}, "notes": ["The conductivity is a mean over directions, for the perfect lattice as it is at 0 K, whether or not that survives to this temperature.", "The force constants were fitted to the forces in 36 randomly displaced supercells, with Born charges found by perturbation theory with r²SCAN.", "The strongest bonds set the cubic forces' share, which says little of a loosely held atom.", "The carriers' medians are weighted by the heat that each mode carries, and that of the free path needn't be the product of the other two. These medians follow whichever modes still carry the heat, so more scattering can raise them.", "Branches are counted from the lowest at each wavevector.", "The phonons' mesh has 125 wavevectors, and a listed mode's share of the heat is that of all its equivalent wavevectors together. The modes nearest Γ also stand for the longer waves that the mesh misses, so their shares, and those of the lowest frequencies, depend on the mesh.", "Tunnelling between branches is in the conductivity, and is left out of the shares of the heat and of the medians.", "An element's sites are numbered in the order in which the structure lists them.", "Wavevectors q are in the reciprocal axes of the conventional cell.", "The vibrations are calculated without spin–orbit coupling, which can shift them with such heavy atoms.", "The remaining notes are on the crystal's structure and ground state.", "Where empty 5f levels set the gap, that in r²SCAN can be far narrower than a hybrid functional's, and we haven't tested it against measurement.", "With spin–orbit coupling a gap in r²SCAN is usually too narrow, so it needn't be nearer the real one than the gap without."], "caution": "The crystal's structure or ground state is in some doubt; see the notes after the results.", "values": {"conductivity_W_per_m_K": 3.5, "conductivity_by_axis_W_per_m_K": {"a": 4.3, "b": null, "c": null}, "isotopically_pure_conductivity_W_per_m_K": 3.6, "conductivity_in_100_nm_grains_W_per_m_K": 2.7, "conductivity_by_axis_within_one_100_nm_grain_W_per_m_K": {"a": 3.1, "b": null, "c": null}, "frequency_below_which_heat_is_carried_in_100_nm_grains_cm-1": {"50%": 64, "90%": 214}, "percent_of_heat_by_the_lowest_three_branches_in_100_nm_grains": 42, "lattice_thermal_diffusivity_mm2_per_s": 1.7, "isochoric_heat_capacity_MJ_per_m3_K": 2.08, "heat_carriers": {"median_free_path_nm": 21, "median_speed_km_per_s": 2.5, "median_lifetime_ps": 7.9, "percent_of_heat_capacity_that_carries_half_the_heat": 1.2}, "frequency_below_which_heat_is_carried_cm-1": {"50%": 54, "90%": 167}, "percent_of_heat_by_frequency_cm-1": {"0 to 50": 46, "50 to 100": 37, "100 to 150": 6, "150 to 200": 3, "200 to 250": 3, "250 to 300": 2, "over 300": 4}, "percent_of_heat_by_branch": {"1": 27, "2": 13, "3": 9, "4": 8, "5": 5, "6": 9, "7 to 132": 29}, "modes_that_carry_the_most_heat": [{"branch": 1, "at": "q = (1/5, 1/5, 1/5)", "equivalent_wavevectors": 8, "frequency_cm-1": 43, "speed_km_per_s": 3.0, "lifetime_ps": 20, "percent_of_heat": 3.7}, {"branch": 4, "at": "q = (1/5, 1/5, 0)", "equivalent_wavevectors": 4, "frequency_cm-1": 42, "speed_km_per_s": 3.2, "lifetime_ps": 26, "percent_of_heat": 3.3}, {"branch": 1, "at": "q = (0, 1/5, 1/5)", "equivalent_wavevectors": 4, "frequency_cm-1": 31, "speed_km_per_s": 3.5, "lifetime_ps": 21, "percent_of_heat": 3.0}, {"branch": 6, "at": "q = (1/5, 0, 1/5)", "equivalent_wavevectors": 4, "frequency_cm-1": 66, "speed_km_per_s": 5.2, "lifetime_ps": 9.3, "percent_of_heat": 3.0}, {"branch": 1, "at": "q = (1/5, 0, 1/5)", "equivalent_wavevectors": 4, "frequency_cm-1": 38, "speed_km_per_s": 3.5, "lifetime_ps": 20, "percent_of_heat": 2.9}, {"branch": 6, "at": "q = (1/5, 0, 0)", "equivalent_wavevectors": 2, "frequency_cm-1": 65, "speed_km_per_s": 5.8, "lifetime_ps": 10, "percent_of_heat": 2.7}, {"branch": 2, "at": "q = (0, 1/5, 0)", "equivalent_wavevectors": 2, "frequency_cm-1": 29, "speed_km_per_s": 4.0, "lifetime_ps": 29, "percent_of_heat": 2.5}, {"branch": 3, "at": "q = (1/5, 0, 0)", "equivalent_wavevectors": 2, "frequency_cm-1": 37, "speed_km_per_s": 3.7, "lifetime_ps": 22, "percent_of_heat": 2.4}], "heat_capacity_weighted_anharmonic_linewidth_percent_of_frequency": 2.0, "cubic_forces_at_classical_thermal_displacements_percent_of_harmonic": 14, "four_phonon_percent_of_heat_carrying_phonons_scattering": 9, "tunnelling_percent_of_conductivity": 10}, "structure": {"cell": {"a": 7.345, "b": 9.777, "c": 7.888}, "sites": [["Mg", "4d", 0.2347, 0.0485, 0.25], ["U", "4d", 0.2233, 0.4478, 0.25], ["B", "4d", 0.129, 0.7419, 0.25], ["B", "4d", 0.4686, 0.7879, 0.25], ["O", "4d", 0.0189, 0.6317, 0.25], ["O", "4d", 0.0756, 0.8729, 0.25], ["O", "4d", 0.3157, 0.7024, 0.25], ["O", "4d", 0.3613, 0.2331, 0.25], ["O", "4d", 0.4567, 0.9265, 0.25], ["O", "8e", 0.2266, 0.0498, 0.5207]], "relaxed_in": "r²SCAN", "starting_structure": "a measured one from the Crystallography Open Database"}, "ground_state": {"method": "r²SCAN", "program": "dft", "energy_above_hull_meV_per_atom": 0, "magnetic_order": "none"}, "notes_on_the_results": {"notes": ["The isotopes' scattering is by Tamura's formula, with each atom's density of modes from our own sum over 7,575 wavevectors, in place of phono3py's widths.", "The four-phonon rates are our own sum of the golden rule. Beside the quartic constants, their amplitude has the cubic ones in second order, which cancel much of the quartic term where stiff bonds swing.", "Resonances, which the three-phonon rates already count, are subtracted from the four-phonon ones, and a rate that then falls below zero is set to zero.", "The values along b and c aren't settled, since in the relaxation-time approximation they change by up to 18% between a coarser mesh of phonons and this one.", "The conductivity would be 9% higher without four-phonon scattering, and 1% lower in the relaxation-time approximation.", "Our own correction for the longest sound waves, which phono3py's mesh samples poorly, gives 14% of the conductivity.", "The grains' walls are taken to scatter every phonon. The conductivity in grains includes 0.36 W/(m K) of tunnelling, which was calculated again with the walls' scattering added to the modes' widths. The values by axis within one grain include tunnelling.", "Tunnelling isn't calculated again for the mean values without four-phonon scattering and with one isotope of each element, but is held at 0.36 W/(m K).", "By the fitted force constants, the lowest optical mode at Γ is 35 cm⁻¹, with 71% of its kinetic energy on O (28% on O6 and 19% on O3), 15% on U and 11% on B; and the lowest mode of the waves that double the cell, at q = (0, 1/2, 0), is 23 cm⁻¹, moving the atoms mostly along c, with 62% of its kinetic energy on U and 28% on O. Under 40 cm⁻¹ the fit can be off by tens of cm⁻¹, and can hide a weak instability. A mode can be low because its atoms are heavy, so these shares needn't show which atom is held most loosely.", "A separate calculation of its harmonic spectrum, by frozen waves, found no imaginary mode at its own wavevectors.", "The remaining notes are on the crystal's structure and ground state.", "The ground state's band edges weren't searched for again with spin–orbit coupling, so its gap with that may be too wide."]}, "run_times": {"this_property": ["Drawing of randomly displaced supercells: 4 s on 4 vCPUs (AMD EPYC).", "r²SCAN single point, 40 runs: from 12 s (132 atoms, 2 k-points) to 76 s (220 atoms, 3 k-points) on 16 vCPUs, summing to 22 min.", "r²SCAN DFPT permittivity and Born charges with their ground state (44 atoms, 36 k-points, 96-point k-mesh for the field's response in a reduced basis): 4.8 min on 16 vCPUs (AMD EPYC).", "phono3py and our own script, phonon Boltzmann transport with three-phonon scattering and randomly sampled four-phonon processes, after a fit of force constants to given forces (44 atoms, 125 three-phonon q-points): 28 min on 16 vCPUs (AMD EPYC).", "Together these used 15 vCPU-hours."]}}